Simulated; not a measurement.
{"formula": "NbSbO4", "space_group": "P-1", "property": "band gap under pressure", "method": {"name": "r²SCAN, from cells of slightly less and more volume with the shape and atoms relaxed, at 0 K", "program": "dft", "known_error": "In our tests of r²SCAN on nine mostly stiff crystals without moments, the gap's dE/d ln V was on average 1.0 eV from the measured one and its dE/dP 7 meV per GPa, though a soft crystal's error per GPa can be many times that."}, "notes": ["The slopes leave out spin–orbit coupling, which can change them.", "The remaining notes are on the crystal's structure and ground state.", "The gap in r²SCAN is typically 20 to 30% too narrow, by our tests."], "caution": "Some of these results are doubtful; see the notes after them.", "values": {"gap_slope_with_pressure_meV_per_GPa": -7.1, "gap_slope_with_log_volume_eV": 0.44, "least_direct_gap_slope_with_log_volume_eV": 0.7, "hydrostatic_bulk_modulus_GPa": 61.0}, "structure": {"cell": {"a": 5.472, "b": 7.614, "c": 8.249, "alpha": 102.81, "beta": 90.43, "gamma": 93.5}, "sites": [["Nb", "2i", 0.2205, 0.3424, 0.1753], ["Nb", "2i", 0.2418, 0.327, 0.6759], ["Sb", "2i", 0.2415, 0.8866, 0.1545], ["Sb", "2i", 0.2761, 0.8449, 0.6507], ["O", "2i", 0.0024, 0.9043, 0.8165], ["O", "2i", 0.0516, 0.8338, 0.3464], ["O", "2i", 0.081, 0.5526, 0.7459], ["O", "2i", 0.185, 0.3136, 0.9535], ["O", "2i", 0.2689, 0.3267, 0.4593], ["O", "2i", 0.4391, 0.545, 0.2317], ["O", "2i", 0.4355, 0.099, 0.6802], ["O", "2i", 0.4622, 0.1485, 0.1704]], "relaxed_in": "r²SCAN", "starting_structure": "a guess, made by putting other elements into another crystal's structure, and relaxing or resizing it with learned potentials"}, "ground_state": {"method": "r²SCAN", "program": "dft", "energy_above_hull_meV_per_atom": 42, "band_gap_eV": 2.7, "band_gap_with_spin_orbit_eV": 2.69, "magnetic_order": "none"}, "notes_on_the_results": {"notes": ["With 2% less and more volume (steps of 0.02 in ln V), and the shape and atoms relaxed, the pressure changes by +1.33 and −1.11 GPa, which is a bulk modulus of 61.0 GPa. Each 1% of volume changes a by 0.15%, b by 0.29% and c by 0.51%, and the angles too.", "The r²SCAN gap changes by −8 meV when squeezed and by +9 meV when stretched, so dE/d ln V is 0.44 eV and dE/dP is −7.1 meV per GPa.", "The least direct gap changes by −16 meV when squeezed and by +12 meV when stretched, so its dE/d ln V is 0.70 eV and its dE/dP is −11.5 meV per GPa.", "A slope of under 1 eV in the volume is within the method's error, so even its sign is unsure.", "The remaining notes are on the crystal's structure and ground state.", "The crystal lies 42 meV per atom above another structure of this formula, a measured one (COD 1530606) in space group Pna2_1."]}, "run_times": {"this_property": ["r²SCAN relaxation in a fixed cell, 11 runs (24 atoms, 120 k-points): from 44 s (4 steps) to 2.7 min (7 steps) on 16 vCPUs (Intel Xeon), summing to 17 min.", "r²SCAN single point with band energies, 3 runs (24 atoms, bands at 69 k-points): from 15 s to 24 s (both of those: 30 k-points) on 16 vCPUs (Intel Xeon), summing to 63 s.", "Together these used 4.7 vCPU-hours."]}}